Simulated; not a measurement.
{"formula": "BiAlO3", "space_group": "R-3", "property": "refractive index and optical absorption", "method": {"name": "r²SCAN+rVV10 by independent particles, moved to HSE06's gap, without excitons, local fields, phonons or spin–orbit coupling", "program": "dft", "known_error": "In our tests on 54 crystals with direct gaps over 1.2 eV, it missed the refractive index measured below the gap by 3% on average, while Abbe numbers were about a quarter too high, and absorption near the edge was often only half the measured."}, "notes": ["Local fields would lower the index and the absorption most for light polarised perpendicular to its layers. In our tests on four layered semiconductors, that index less the one within the layers was 0.2 to 0.6 too high, so a large birefringence may be half the real one, and a small one many times too small or of the wrong sign. If p, d or f levels of Bi form a band edge, spin–orbit coupling mixes them, which can brighten a weak or forbidden transition, though not one that parity forbids.", "Coordinates of k are in the reciprocal axes of the conventional cell.", "The remaining notes are on the crystal's structure and ground state.", "Without spin–orbit coupling, a wide gap in r²SCAN+rVV10 of an oxide of Bi is typically within about 10% of the measured edge of absorption."], "caution": "Some of these results are doubtful; see the notes after them.", "values": {"refractive_index_at_long_wavelengths": 2.02, "electronic_permittivity": 4.09, "refractive_index_at_589_nm": 2.08, "refractive_index_at_589_nm_by_polarisation": {"across c": 2.11, "along c": 2.03}, "birefringence_at_long_wavelengths": 0.068, "birefringence_at_589_nm": 0.073, "abbe_number": 24, "onset_of_direct_absorption_at_1_per_μm_eV": 4.5, "onset_above_band_gap_eV": 0.43, "onset_of_direct_absorption_at_10_per_μm_eV": 4.75, "direct_absorption_at_589_nm_per_μm": 0, "efficiency_of_an_ideal_solar_cell_0.5_μm_thick_by_direct_absorption_percent": 0.0}, "structure": {"cell": {"a": 4.976, "c": 19.699}, "sites": [["Bi", "6c", 0, 0, 0.1037], ["Al", "6c", 0, 0, 0.3335], ["O", "18f", 0.0002, 0.3655, 0.9472]], "relaxed_in": "r²SCAN+rVV10", "starting_structure": "a calculated one from the Open Quantum Materials Database"}, "ground_state": {"method": "r²SCAN+rVV10", "program": "dft", "energy_above_hull_meV_per_atom": 64, "magnetic_order": "none"}, "notes_on_the_results": {"notes": ["Every transition is moved up by 0.83 eV, which makes the least direct gap 4.50 eV, as in HSE06. The band gap in HSE06 is 4.07 eV, and without phonons nothing is absorbed between the two.", "The transition across r²SCAN+rVV10's least direct gap, at a point near k = (0.6, −0.3, 0.6), is weak: its Kane energy 2|p|²/m is 0.79 eV, as a mean over polarisations (1.0 across c and 0.29 along c). The first transition at that point whose mean Kane energy is 1 eV or more lies 1.18 eV higher.", "Up to 12 eV, the mean ε₂, smoothed by 0.1 eV, has peaks of 5.7 at 6.2 eV, 4.8 at 7.5 eV and 2.9 at 9.5 eV.", "Spin–orbit coupling, which is left out, narrows the least direct gap by 0.10 eV, and may move the onsets by as much.", "The onsets share the error of HSE06's gap. In our tests on crystals other than halides to which it gave 4 to 6 eV, HSE06 missed 14 measured band gaps by 0.4 eV on average, nearly always too narrow, and 28 edges of absorption by as much, either way.", "The remaining notes are on the crystal's structure and ground state.", "Another structure of this formula, a measured one (COD 4002369) in space group R3c, lies 34 meV per atom below the crystal."]}, "run_times": {"this_property": ["HSE06 single point with band energies (10 atoms, 49 k-points, bands at 6 k-points): 12 s on 16 vCPUs (AMD EPYC).", "r²SCAN+rVV10 single point with independent-particle optics (10 atoms, 196 k-points, 67 bands, k·p interpolation between the k-points): 22 s on 4 vCPUs (AMD EPYC).", "r²SCAN+rVV10 single point with independent-particle optics (10 atoms, 196 k-points, 1 k-point for the optics, 18 empty bands): 15 s on 4 vCPUs (AMD EPYC).", "Together these used 5.7 vCPU-minutes."]}}